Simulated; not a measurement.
{"formula": "Ba3PtN", "space_group": "P2_1/m", "property": "plasma frequency and Fermi velocity", "method": {"name": "r²SCAN+rVV10", "program": "The DFT code and BoltzTraP2 26.3.1", "known_error": "In our tests on 28 metals, its plasma frequencies missed the measured ones by 13% in the median and were mostly too high, most of all in the magnets Fe and FeSn, at 1.7 and 2.6 times the measured."}, "notes": ["BoltzTraP2 interpolated the bands from 9368 irreducible k-points. The sums over the Fermi surface are at 300 K, without spin–orbit coupling, averaged over magnetic domains. The plasma frequency is Drude's, unscreened. All electrons are taken to have one mean free path λ, which isn't calculated. Correlations that make electrons heavier are left out.", "These are the figures of the magnetic order that is given, and can change much with that order."], "caution": "Some of these results are doubtful; see the notes after them.", "structure": {"cell": {"a": 7.398, "b": 4.569, "c": 11.257, "beta": 105.2}, "sites": [["Ba", "2e", 0.1549, 0.25, 0.1023], ["Ba", "2e", 0.2838, 0.25, 0.7763], ["Ba", "2e", 0.74, 0.25, 0.6135], ["Pt", "2e", 0.5121, 0.25, 0.3294], ["N", "2e", 0.9837, 0.25, 0.8355]], "relaxed_in": "r²SCAN+rVV10", "starting_structure": "a calculated one from the Alexandria database"}, "values": {"plasma_frequency_eV": 0.49, "rms_fermi_velocity_1e5_m_per_s": 1.96, "resistivity_times_mean_free_path_1e-16_ohm_m2": 449, "lowest_plasma_frequency_eV": 0.32, "highest_plasma_frequency_eV": 0.68, "resistivity_times_mean_free_path_along_best_axis_1e-16_ohm_m2": 257, "resistivity_times_mean_free_path_along_worst_axis_1e-16_ohm_m2": 907}, "ground_state": {"method": "r²SCAN+rVV10", "program": "dft", "energy_above_hull_meV_per_atom": 119, "magnetic_order": "antiferromagnetic"}, "notes_on_the_results": {"notes": ["The plasma frequency is 0.68 eV at 9° from the normal to the ab plane, 0.39 along b and 0.32 at 9° from a, with a root mean square of 0.49. On their own k-mesh, these sums have 0.088 states per eV and atom at the Fermi level.", "The resistivity times λ is 257 × 10⁻¹⁶ Ω m² at 11° from the normal to the ab plane, 593 along b and 907 at 11° from a, with a harmonic mean of 449.", "In this method it has few carriers, whose number rests on a slight overlap of the bands, so these figures are only rough.", "The remaining notes are on the crystal's structure and ground state.", "Each spin is spread over several atoms or lies between them. The spin density's absolute value adds up to 0.58 μB per formula unit, and the moments within atomic spheres, without their signs, to 0.02. The state that counts as parallel spins has a net moment of 0.52 μB per formula unit. DFT often gives a metal weak moments that the real one lacks, so this one's may not be real.", "In its magnetic order, a distortion strains the crystal by up to 1.3% and shifts atoms by up to 0.07 Å, which is averaged out in the structure that is given.", "The ground state's bands, in r²SCAN+rVV10, touch or overlap only slightly, and that functional can close a real gap.", "The ground state leaves out spin–orbit coupling, which would change its few states at the Fermi level."]}, "run_times": {"this_property": ["r²SCAN+rVV10 single point with band energies, 38 runs (20 atoms, 120 k-points, spin-polarised): from 2.6 min (bands at 320 k-points) to 26 min (bands at 469 k-points) on 16 vCPUs (Intel Xeon), summing to 4.6 h.", "BoltzTraP2, band interpolation and Boltzmann transport, 4 runs (20 atoms): from 2 s (10 bands, 162 irreducible k-points) to 8 s (12 bands, 1,190 irreducible k-points) on 16 vCPUs (AMD EPYC), summing to 17 s.", "BoltzTraP2, band interpolation and Boltzmann transport, 2 runs (20 atoms, 12 bands): 26 s (3,235 irreducible k-points) and 3.7 min (9,368 irreducible k-points) on 32 vCPUs (AMD EPYC).", "Together these used 76 vCPU-hours."]}}